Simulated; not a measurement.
{"formula": "YAl3", "space_group": "P6_3/mmc", "property": "optical response and colour of a metal", "method": {"name": "r²SCAN", "program": "dft", "known_error": "In our tests on 21 metals, its reflectance near 633 nm missed the measured one by 4 percentage points in the median, but by 19 to 28 in copper, TiN and AuAl₂, and in an earlier test by 38 in VN."}, "notes": ["The spectrum is that of independent particles, without local fields or spin–orbit coupling. The free electrons' damping isn't calculated, but taken as 0.1 eV. The transitions between bands are smeared by 0.1 eV, and their lifetimes, which would smooth peaks and dips, are left out.", "A reflectance is a flat surface's at normal incidence, and the colour is that of its mirror reflection in daylight. They and ε are means over polarisations. The film is free-standing and has that mean ε, and the sunlight is AM1.5G. The sphere is far smaller than the wavelength, and a value for a range is a mean over photon energy.", "The lowest plasmon is taken as the first energy at which ε₁ rises through zero with an ε₂ under 2, or under 5 if that zero is sharp. The strongest peak of energy loss can lie far higher. Over 8 eV ε₁ often grazes zero, so the plasmon can be many eV wide, and another zero could have counted. Its energy hasn't been tested against measurement.", "The remaining notes are on the crystal's structure and ground state.", "A crystal with this formula and space group has been made, but this one began from another, predicted structure, and needn't have the same arrangement of atoms."], "values": {"unscreened_plasma_energy_of_free_electrons_eV": 4.4, "least_unscreened_plasma_energy_over_polarisations_eV": 4.15, "polarisation_of_plasmon_and_onset": "along c", "lowest_plasmon_eV": 14.9, "interband_onset_eV": null, "reflectance_percent": {"450 nm": 61, "550 nm": 61, "633 nm": 60, "650 nm": 60}, "permittivity_at_633_nm": {"ε1": 0.39, "ε2": 31}, "interband_ε2": {"0.5 eV": 50, "0.75 eV": 46, "1 eV": 42, "1.25 eV": 35, "1.5 eV": 33, "2 eV": 31, "3 eV": 21, "5 eV": 7.7}, "colour_CIELAB": {"L*": 82, "a*": 0, "b*": -1, "C*": 1}, "sunlight_absorbed_by_an_opaque_piece_percent": 37, "daylight_through_a_10_nm_film_percent": 14, "width_of_hyperbolic_range_eV": 0.0, "absorption_of_a_small_sphere_in_water_um2_per_um3": {"400 to 700 nm": 10, "700 to 1350 nm": 3.9}, "mean_interband_ε2_from_800_to_2500_nm": 41}, "structure": {"cell": {"a": 6.111, "c": 9.521}, "sites": [["Y", "2a", 0, 0, 0], ["Y", "2c", "1/3", "2/3", 0.25], ["Al", "6g", 0.5, 0, 0], ["Al", "6h", 0.8156, 0.6312, 0.25]], "relaxed_in": "r²SCAN", "starting_structure": "a guess, made by putting other elements into another crystal's structure, and relaxing or resizing it with learned potentials"}, "ground_state": {"method": "r²SCAN", "program": "dft", "energy_above_hull_meV_per_atom": 15, "magnetic_order": "none"}, "notes_on_the_results": {"notes": ["The free electrons' plasma energy is 4.40 eV (4.2 across c and 4.9 along c). The plasmon is given for light polarised along c, where the crystal conducts best. That polarisation's ε₁ first rises through zero at 0.97 eV, but with an ε₂ of 37 that is too damped to count as a plasmon. The lowest zero that is sharp, or has little loss, is the plasmon at 14.90 eV.", "Up to 8 eV, the mean ε₂ of the transitions between bands has a local peak of 51 at 0.5 eV. For light polarised along c, the ε₂ of the transitions between bands is already over 1 at 0.3 eV, the lowest energy that is looked at, so no onset is given. A clear window, in which it stays under 1 just above the plasmon, is looked for only where the plasmon lies under 5 eV.", "At 633 nm, by axis, ε is −0.22 + 34i across c and 1.6 + 27i along c. Depending on the polarisation, it reflects 62% across c and 57% along c, a contrast of 4 points by the unrounded values.", "The absorption of a small sphere of it in water has no strong, clear peak between 0.5 and 5 eV, but rises to 63 μm² per μm³ by 5 eV. The sphere's plasmon needs ε₁ near −3.5 and a small ε₂.", "From 1.06 eV to 1.40 eV, ε₁ is negative for one polarisation and positive for another, and that is the widest of several such stretches. But to count as hyperbolic it has to be larger in size than ε₂ in both, and no such range is 0.05 eV wide. Within that stretch it comes nearest at 1.35 eV, where ε is 4.5 + 36i across c and −3.6 + 27i along c.", "The remaining notes are on the crystal's structure and ground state.", "The crystal lies 15 meV per atom above another structure of this formula, one from the Materials Project in space group P6_3/mmc too but with its atoms arranged differently."]}, "run_times": {"this_property": ["r²SCAN single point with independent-particle optics (16 atoms, 245 k-points, 151 bands, k·p interpolation between the k-points): 1.8 min on 4 vCPUs (Intel Xeon)."]}}